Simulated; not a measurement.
{"formula": "NaLiOsCl6", "space_group": "P-31c", "property": "electric field gradients and quadrupole couplings", "method": {"name": "r²SCAN", "program": "dft", "known_error": "These runs use the DFT code's usual PAW data, as the ground state did."}, "notes": ["The gradients are for atoms at rest. Vzz is the tensor's principal value of largest size. A coupling is the size of eQVzz/h, for the isotope's tabulated quadrupole moment Q (Stone, IAEA, INDC(NDS)-0833, 2021).", "Spin–orbit coupling is left out, which can move the gradients at and beside Os. In our tests it moved some heavy elements' by next to nothing, and Bi's in Bi₂Se₃ by over half.", "We haven't compared a gradient at Os with measurement, so the known error doesn't cover it.", "The gradient at Os depends on how its open d shell is filled, which spin–orbit coupling, left out here, can change. In our tests on four salts of Fe with nearly degenerate d orbitals, the splittings were mostly 1.6 to 3 times too large.", "The remaining notes are on the crystal's structure and ground state.", "The magnetic orders were compared without spin–orbit coupling, which is strong on Os, and can change which is lowest.", "r²SCAN can choose the wrong magnetic order, or give one to a crystal that really has none."], "caution": "The crystal's structure or ground state is in some doubt; see the notes after the results.", "values": {"sites": {"Na": {"Vzz_1e21_V_per_m2": -0.28, "asymmetry": 0.46, "isotope": "23Na", "quadrupole_coupling_size_MHz": 0.695, "highest_NQR_line_MHz": 0.359}, "Li": {"Vzz_1e21_V_per_m2": 0.016, "asymmetry": 0.21, "isotope": "7Li", "quadrupole_coupling_size_MHz": 0.016, "highest_NQR_line_MHz": 0.008}, "Os": {"Vzz_1e21_V_per_m2": 38.2, "asymmetry": 0.07, "Vzz_axis": "at 40° to its shortest bond (to Cl)", "isotope": "189Os", "quadrupole_coupling_size_MHz": 795, "highest_NQR_line_MHz": 398}, "Cl": {"Vzz_1e21_V_per_m2": 18.2, "asymmetry": 0.33, "isotope": "35Cl", "quadrupole_coupling_size_MHz": 35.9, "highest_NQR_line_MHz": 18.3}}}, "structure": {"cell": {"a": 6.329, "c": 11.988}, "sites": [["Na", "2b", 0, 0, 0], ["Li", "2c", "1/3", "2/3", 0.25], ["Os", "2d", "2/3", "1/3", 0.25], ["Cl", "12i", 0.0237, 0.3712, 0.6375]], "relaxed_in": "r²SCAN", "starting_structure": "a calculated one from the Alexandria database"}, "ground_state": {"method": "r²SCAN", "program": "dft", "energy_above_hull_meV_per_atom": 10, "magnetic_order": "antiferromagnetic"}, "notes_on_the_results": {"notes": ["By Löwdin's projections in the DFT code, Os's d orbitals hold 6.34 electrons, and dxy + dx²−y² − (dxz + dyz)/2 − dz² is +0.62, with z along the axis of Vzz. These counts move charge from anions to cations, so they compare only between sites with like neighbours, and to about 0.03 electron. A positive imbalance makes Vzz more positive, but uneven p orbitals, which aren't counted, often outweigh it.", "The gradients are those of the magnetic state, whose order, uneven filling of the orbitals or slight distortion can give a site a gradient or an asymmetry that the structure's symmetry forbids. Where it makes a site's atoms differ, the largest is given. Vzz runs from +17.4 to +18.2 at Cl. An NQR line leaves out the hyperfine field of that order, which would split it.", "The remaining notes are on the crystal's structure and ground state.", "In its magnetic order, a distortion strains the crystal by up to 0.3% and shifts atoms by up to 0.03 Å, which is averaged out in the structure that is given.", "Without a U, the gap in r²SCAN of a compound with moments on an open d shell can be several times too narrow.", "By the formula's charges, its Os has four 5d electrons, and in an octahedron spin–orbit coupling usually leaves such an ion with no moment (J = 0). So the real crystal may well have no moments on Os, and no order of them. In our tests K₂OsBr₆ and Ba₂YIrO₆ kept their moments even with the coupling, though both are really non-magnetic (Warzanowski et al., doi:10.1103/PhysRevB.108.125120, 2023; and Hammerath et al., arXiv:1707.06027, 2017)."]}, "run_times": {"this_property": ["r²SCAN single point with electric field gradients (36 atoms, 54 k-points, spin-polarised): 1.7 min on 16 vCPUs (Intel Xeon).", "r²SCAN single point (36 atoms, 54 k-points, spin-polarised): 75 s on 16 vCPUs (AMD EPYC).", "Together these used 48 vCPU-minutes."]}}